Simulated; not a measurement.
{"formula": "RbZn2In2F7", "space_group": "R32", "property": "orbital make-up of the electronic states", "method": {"name": "r²SCAN, with Löwdin's projections of the states", "program": "our DFT code", "known_error": "In our tests on 61 crystals, our DFT code and VASP agreed within 0.05 eV on a centre and 1 point on a share nine times in ten, but another choice of orbitals often changes a share by 10 to 60% of itself, and typically moves a centre by 0.1 eV, or by 0.3 for an early metal's d and 0.7 for a metal's p."}, "notes": ["Our DFT code projects the states on free atoms' orbitals, made orthogonal by Löwdin's method, and our own script averages over energy, so counts and shares are approximate.", "A shell's centre is the mean energy of the middle 80% of its filled states, over all its element's atoms, and its marks are the means around their 10% and 90% points. Its count includes its share of the bonds, so a formally empty shell has one too.", "What a shell has below the lowest energy that is counted, as in the 2s bands of N, O and F, is left out, so its count can be short.", "In our tests against measurement (in arXiv:1505.05245 and arXiv:2007.11150), r²SCAN put the d states of Zn and Cd 1.6 to 3.2 eV too high.", "Energies are from the valence-band top, and states are counted down to −12 eV, or −17 for Rb 4p, Zn 3d and In 5s. A shell may have gaps between its marks, so its centre is a mean and needn't be a level. Weight in a distant band can pull a mark far out, and the centre too.", "The shares of the highest filled and the lowest empty state are means over any states that are degenerate with them. Those within 0.3 eV can differ, since a flatter band nearby can outweigh that state.", "The rest of the states lies in shells that aren't named, such as most elements' outer s, or in no orbital, as between the atoms. Most metals' empty p shells aren't projected on, so their neighbours' counts and shares take in part of that weight.", "These states are calculated without spin–orbit coupling, which would split In 5p and Rb 4p.", "The remaining notes are on the crystal's structure and ground state.", "The gap of a halide in r²SCAN is typically 25 to 35% too narrow, by our tests."], "values": {"filled_shells": {"Rb 4p": {"electrons_per_atom": 6.0, "centre_eV": -10.64, "lower_mark_eV": -10.7, "upper_mark_eV": -10.6}, "Zn 3d": {"electrons_per_atom": 9.9, "centre_eV": -6.22, "lower_mark_eV": -7.6, "upper_mark_eV": -4.0}, "In 5s": {"electrons_per_atom": 1.6, "centre_eV": -2.57, "lower_mark_eV": -7.1, "upper_mark_eV": -0.6}, "In 5p": {"electrons_per_atom": 0.7, "centre_eV": -3.66, "lower_mark_eV": -7.0, "upper_mark_eV": -1.0}, "F 2p": {"electrons_per_atom": 5.7, "centre_eV": -5.41, "lower_mark_eV": -7.5, "upper_mark_eV": -3.9}}, "shares_within_0.3_eV_of_the_valence_band_top_percent": {"In 5s": 76, "F 2p": 12, "In 5p": 6, "the rest": 7}, "shares_within_0.3_eV_of_the_conduction_band_bottom_percent": {"In 5p": 72, "F 2p": 10, "In 5s": 1, "the rest": 18}, "shares_of_the_highest_filled_state_percent": {"In 5s": 81, "F 2p": 12, "In 5p": 2, "the rest": 4}, "shares_of_the_lowest_empty_state_percent": {"In 5p": 73, "F 2p": 9, "the rest": 18}}, "structure": {"cell": {"a": 5.866, "c": 23.754}, "sites": [["Rb", "3a", 0, 0, 0], ["Zn", "6c", 0, 0, 0.4186], ["In", "6c", 0, 0, 0.203], ["F", "3b", 0, 0, 0.5], ["F", "18f", 0.0135, 0.42, 0.934]], "relaxed_in": "r²SCAN", "starting_structure": "a calculated one from the Alexandria database"}, "ground_state": {"method": "r²SCAN", "program": "our DFT code", "energy_above_hull_meV_per_atom": 107, "magnetic_order": "none"}, "notes_on_the_results": {"notes": ["The highest energy at which Rb 4p holds most of the states is −10.58 eV, and the next band begins 2.30 eV above that."]}, "run_times": {"this_property": ["Our DFT code, r²SCAN single point with density of states (12 atoms, 5×5×5 k-mesh, 11×11×11 k-mesh for the density of states): 47 s on 16 vCPUs (Intel Xeon)."]}}